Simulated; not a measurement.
{"property": "hyperfine couplings of a paramagnetic defect, as ESR and ENDOR would see them", "host": "silicon", "formula": "Si", "defect": "Au on a site of Si next to Ga on a site of Si", "symbol": "Au_Si–Ga_Si", "charge": -1, "spin_S": "1/2", "method": "Every coupling is calculated by DFT, and not measured, in the plane-wave PAW program VASP 6.6.1 (a patched build), with the tensors as in Szász, Hornos, Marsman and Gali (Phys. Rev. B 88, 075202). Each is under its method's name: the screened hybrid HSE06; DD-PBE0, an unscreened hybrid with a share of 1/ε∞ = 0.089 of exact exchange (with ε∞ from HSE06 in our DFT code); the meta-GGA r²SCAN; or the GGA PBEsol. With less exact exchange a trapped carrier tends to spread further. The cell has 216 sites, on r²SCAN's lattice from our DFT code, with the Γ point alone, a cutoff of 400 eV and the PAW files Au, Ga_GW and Si_GW. The starting structure and the spin came from an earlier search over sites, shapes and spins, in r²SCAN and HSE06 in our DFT code. That state was first relaxed more tightly in HSE06 in that program. HSE06 relaxed it at that spin, aiming at forces under 0.05 eV/Å. Each method was then made self-consistent at that one structure and spin, from HSE06's orbitals. To show the one k-point's error, which is probably smaller in the hybrids, PBEsol was also run on a 2×2×2 Monkhorst–Pack mesh. The contact term includes VASP's perturbative term for the core's polarisation at Au, which VASP finds with a GGA's potential in every method. It leaves out the frozen core's polarisation at Ga and Si. No quadrupole coupling is given for Au and Ga, as the field gradient there depends too much on the PAW file or on spin–orbit coupling. The calculation is scalar-relativistic, with no spin–orbit coupling, and so has no g shift and no orbital term. It has no vibrations either. Nuclear spins, moments and abundances are from EasySpin's table, after Stone (IAEA INDC(NDS)-0658 and 0650).", "lab_check": "For transition-metal guests' own nuclei, the method missed its check against 28 measured couplings: HSE06's median error in a coupling's size was 39%, with 8 within 30%. DD-PBE0's was 39%, r²SCAN's 51% and PBEsol's 48%. Even the 16 d³ and d⁵ ions of V to Fe, which have little orbital moment, were all too small in size in HSE06, by 30 to 57%. The 5 d⁷ and d⁸ ions of Co, Ni and Cu, whose orbital term is left out, were all too large, by 15 to 216%. For nuclei other than transition-metal guests' own, the method passed its check against 73 measured couplings of 45 centres: HSE06's median error in a coupling's size was 7%, with 65 within 30%. DD-PBE0's was 7%, r²SCAN's 10% and PBEsol's 19%. HSE06's median error in 16 measured quadrupole couplings' sizes was 8%, and 58 of 71 centres had the point group of their source's model. Signs weren't checked, and many of the measured values were read from abstracts or from others' tables. Another 8 measured centres have no finished calculation.", "known_error": "In tests in HSE06 on a few centres, the largest coupling of the atom with the most spin changed by up to 7% in a cell twice as large (5 centres, in SiC, AlN, Si₃N₄ and HfO₂), by up to 3% with a higher cutoff and finer grids (9 centres), and by under 1% when relaxed further (10). In the first two of those tests, weaker couplings changed by up to 11% and 6%. All of those were at the Γ point. For five more centres in smaller cells of InGaZnO₄, In₂O₃ and ZnO, three of them at a mean-value point, the higher cutoff and finer grids changed none by over 4%. In narrower gaps the spin reaches further, and the errors are larger: for Se⁺ in Si, in PBEsol, 512 sites on a mesh changed the nearest Si's coupling by about 20%, and a weaker one by over a factor of two. Each PAW file was tested on a few small radicals or free ions, against all-electron X2C in PySCF in the same functional, with the coupling's operator by our own code. Each isotope below has VASP's error in a for the worst test with s-like spin, and for the worst with pure p or d spin, whose a comes from polarisation alone, where there was such a test. Those errors are percentages of the all-electron HSE06 value, and a positive one lies on the side away from zero. With p or d spin, much of r²SCAN's and PBEsol's difference from HSE06 in a is this error in the core's treatment, so b and the atoms' spins compare the functionals more fairly. The field gradients weren't tested in that way. Quadrupole couplings of B, Zn, Ga, Ge and In may be somewhat off. Searching 61 defects again, with three times the random moves, found a lower state at 7 of their 183 stable charges (4%).", "definitions": "Couplings are for H = S·A·I, with the state's whole spin S, and include the sign of the isotope's magnetic moment. The isotropic part a is the contact term. The axial part b is half of the dipolar principal value of largest size, so an axial tensor has a + 2b along its axis and a − b across it. At g = 2, 28.0 MHz splits a line by 1 mT. Vzz is the electric field gradient's principal value of largest size, and η is |Vxx − Vyy|/|Vzz|. In the methods other than HSE06, b and Vzz are from the principal values whose axes lie nearest to HSE06's. An atom's spin is the net spin, in electrons, of all the space that is nearer to it than to any other atom, so a vacancy's is shared among its neighbours. The parts by angular momentum are those within its PAW sphere, which misses much of a diffuse orbital and can take in some of a neighbour's. Places are in Å from the defect's middle. They and the axes are in the Cartesian frame of the primitive cell below. A small v is a vacancy.", "notes": ["Spin lies in the d shell of Au. Except in high-spin d⁵ and octahedral d³, the missing orbital term can change its couplings by up to a factor of three, or even their sign.", "The energy changes little in HSE06 as the spin is shared otherwise among its atoms, so a real centre may share it otherwise, or show an average."], "structure_in_HSE06": {"in_words": "One Au lies on a 4-fold site of Si, with 3 Si at 2.36 to 2.42 Å and 1 Ga at 2.66 Å. One Ga lies on a 4-fold site of Si, with 3 Si at 2.39 Å and 1 Au at 2.66 Å. Those two atoms are 2.66 Å apart.", "atoms_as_element_x_y_z_spin": ["Au -0.81 0.74 0.75 0.19", "Ga 0.81 -0.74 -0.75 0.01", "Si -1.90 -0.85 2.10 0.06", "Si -1.90 2.11 -0.85 0.06", "Si 2.13 0.74 -2.07 0.00", "Si 2.13 -2.07 0.74 0.00", "Si -0.67 -2.07 -2.07 0.03", "Si 0.82 2.01 2.00 0.26"]}, "spin_on_all_atoms_by_element": {"HSE06": {"Au": 0.19, "Ga": 0.01, "Si": 0.8}, "DD-PBE0": {"Au": 0.17, "Ga": 0.01, "Si": 0.81}, "r²SCAN": {"Au": 0.18, "Ga": 0.01, "Si": 0.81}, "PBEsol": {"Au": 0.15, "Ga": 0.01, "Si": 0.83}, "PBEsol on the mesh": {"Au": 0.16, "Ga": 0.01, "Si": 0.83}}, "isotopes": {"¹⁹⁷Au": {"I": "3/2", "γ/2π_MHz/T": 0.741, "Q_barn": 0.547, "natural_abundance_percent": 100.0, "tests_on_radicals": {"with pure d spin": {"all_electron_a_in_HSE06_MHz": -179, "VASP's_error_percent": {"HSE06": -9, "PBEsol": 14}}, "with s-like spin": {"all_electron_a_in_HSE06_MHz": 2786, "VASP's_error_percent": {"HSE06": 5, "r²SCAN": 8, "PBEsol": 12}}, "VASP's_error_in_b_in_HSE06_percent": 25}}, "⁶⁹Ga": {"I": "3/2", "γ/2π_MHz/T": 10.248, "Q_barn": 0.171, "natural_abundance_percent": 60.108, "tests_on_radicals": {"with s-like spin": {"all_electron_a_in_HSE06_MHz": 1783, "VASP's_error_percent": {"HSE06": 1, "r²SCAN": -4, "PBEsol": 1}}, "with pure p spin": {"all_electron_a_in_HSE06_MHz": -310, "VASP's_error_percent": {"HSE06": 6, "r²SCAN": 39, "PBEsol": 2}}, "VASP's_error_in_b_in_HSE06_percent": 3}}, "²⁹Si": {"I": "1/2", "γ/2π_MHz/T": -8.465, "natural_abundance_percent": 4.6832, "tests_on_radicals": {"with s-like spin": {"all_electron_a_in_HSE06_MHz": -416, "VASP's_error_percent": {"HSE06": 1, "r²SCAN": -5, "PBEsol": 2}}, "with pure p spin": {"all_electron_a_in_HSE06_MHz": -145, "VASP's_error_percent": {"HSE06": 3, "r²SCAN": -15, "PBEsol": 8}}, "VASP's_error_in_b_in_HSE06_percent": -1}}}, "about_the_shells": "No symmetry was imposed on the runs. The approximate point group has those of the crystal's operations that keep the nearby atoms within 0.07 Å (0.2 Å in a flexible network, if its bonds match), and the main spins and their couplings within 15%, in HSE06 or on a mesh if one was run. Spins and tensors are averaged over it, since the supercell and its k-point often have less symmetry than the defect. Where they split like nuclei by more than that, the group found is too low. A shell is the nuclei of one element that lie about as far from the defect's middle and whose principal values match within about 5% of the largest, by symmetry or by chance. Its values are their mean, and its place, neighbours and axis are those of one of them. Only the defect's own atoms, those with the most spin and the most strongly coupled are given, and none that lies nearly as close to the defect's image in the next cell. The values are for one frozen structure, whose spin can be gathered on fewer atoms than ESR finds. A real centre that hops or tunnels between like distortions shows their average, and one on another of the host's sites may differ.", "approximate_point_group": "Cs", "shells": [{"nucleus": "¹⁹⁷Au", "count": 1, "role": "the defect's own", "place_Å": "-0.81 0.74 0.75", "from_the_nearest_atom_with_the_most_spin_Å": 2.42, "neighbours": "3 Si at 2.36 to 2.42 Å and 1 Ga at 2.66 Å", "spin_on_each_atom": {"HSE06": 0.188, "DD-PBE0": 0.175, "r²SCAN": 0.176, "PBEsol": 0.153, "PBEsol on the mesh": 0.159}, "spin_in_its_sphere_in_HSE06": {"s": -0.002, "p": 0.082, "d": 0.047}, "isotropic_a_MHz": {"HSE06": -30.6, "DD-PBE0": -19.0, "r²SCAN": -31.2, "PBEsol": -5.81, "PBEsol on the mesh": -5.51}, "core's_part_of_a_in_HSE06_MHz": -6.0, "axial_b_MHz": {"HSE06": 19.6, "DD-PBE0": 17.9, "r²SCAN": 18.5, "PBEsol": 15.5, "PBEsol on the mesh": 15.5}, "principal_values_in_HSE06_MHz": [-53.4, -46.9, 8.56], "axis_of_b_in_HSE06": "0.76 0.46 0.46"}, {"nucleus": "⁶⁹Ga", "count": 1, "role": "the defect's own", "place_Å": "0.81 -0.74 -0.75", "from_the_nearest_atom_with_the_most_spin_Å": 3.89, "neighbours": "3 Si at 2.39 Å and 1 Au at 2.66 Å", "spin_on_each_atom": {"HSE06": 0.009, "DD-PBE0": 0.011, "r²SCAN": 0.01, "PBEsol": 0.015, "PBEsol on the mesh": 0.014}, "spin_in_its_sphere_in_HSE06": {"s": -0.001, "p": 0.004, "d": 0.006}, "isotropic_a_MHz": {"HSE06": -22.2, "DD-PBE0": -19.0, "r²SCAN": -18.1, "PBEsol": -13.2, "PBEsol on the mesh": -13.0}, "axial_b_MHz": {"HSE06": 3.57, "DD-PBE0": 3.93, "r²SCAN": 3.89, "PBEsol": 4.67, "PBEsol on the mesh": 3.77}, "principal_values_in_HSE06_MHz": [-26.4, -25.1, -15.0], "axis_of_b_in_HSE06": "0.50 0.61 0.61"}, {"nucleus": "²⁹Si", "count": 1, "role": "the one with the most spin in HSE06", "place_Å": "0.82 2.01 2.00", "neighbours": "3 Si at 2.34 to 2.36 Å and 1 Au at 2.42 Å", "spin_on_each_atom": {"HSE06": 0.262, "DD-PBE0": 0.237, "r²SCAN": 0.251, "PBEsol": 0.199, "PBEsol on the mesh": 0.203}, "spin_in_its_sphere_in_HSE06": {"s": 0.02, "p": 0.099}, "isotropic_a_MHz": {"HSE06": -172, "DD-PBE0": -149, "r²SCAN": -169, "PBEsol": -125, "PBEsol on the mesh": -136}, "axial_b_MHz": {"HSE06": -31.5, "DD-PBE0": -28.5, "r²SCAN": -29.8, "PBEsol": -24.1, "PBEsol on the mesh": -23.9}, "principal_values_in_HSE06_MHz": [-235, -141, -140], "axis_of_b_in_HSE06": "0.60 0.57 0.57"}, {"nucleus": "²⁹Si", "count": 2, "place_Å": "-3.31 -2.09 0.69", "from_the_nearest_atom_with_the_most_spin_Å": 5.97, "neighbours": "4 Si at 2.35 to 2.37 Å", "spin_on_each_atom": {"HSE06": 0.036, "DD-PBE0": 0.035, "r²SCAN": 0.035, "PBEsol": 0.033, "PBEsol on the mesh": 0.035}, "spin_in_its_sphere_in_HSE06": {"s": 0.003, "p": 0.011, "d": 0.002}, "isotropic_a_MHz": {"HSE06": -23.0, "DD-PBE0": -21.2, "r²SCAN": -25.5, "PBEsol": -19.5, "PBEsol on the mesh": -24.1}, "axial_b_MHz": {"HSE06": -4.0, "DD-PBE0": -3.85, "r²SCAN": -3.92, "PBEsol": -3.38, "PBEsol on the mesh": -3.52}, "principal_values_in_HSE06_MHz": [-31.0, -19.5, -18.5], "axis_of_b_in_HSE06": "0.58 0.58 0.58"}, {"nucleus": "²⁹Si", "count": 2, "place_Å": "3.51 4.75 2.01", "from_the_nearest_atom_with_the_most_spin_Å": 3.83, "neighbours": "4 Si at 2.36 Å", "spin_on_each_atom": {"HSE06": 0.027, "DD-PBE0": 0.027, "r²SCAN": 0.028, "PBEsol": 0.026, "PBEsol on the mesh": 0.028}, "spin_in_its_sphere_in_HSE06": {"s": 0.003, "p": 0.011, "d": 0.001}, "isotropic_a_MHz": {"HSE06": -21.3, "DD-PBE0": -20.4, "r²SCAN": -24.6, "PBEsol": -20.3, "PBEsol on the mesh": -24.2}, "axial_b_MHz": {"HSE06": -3.68, "DD-PBE0": -3.66, "r²SCAN": -3.76, "PBEsol": -3.42, "PBEsol on the mesh": -3.3}, "principal_values_in_HSE06_MHz": [-28.7, -17.9, -17.4], "axis_of_b_in_HSE06": "0.59 0.59 0.55"}, {"nucleus": "²⁹Si", "count": 1, "place_Å": "-0.67 -2.07 -2.07", "from_the_nearest_atom_with_the_most_spin_Å": 5.96, "neighbours": "3 Si at 2.34 to 2.37 Å and 1 Ga at 2.39 Å", "spin_on_each_atom": {"HSE06": 0.026, "DD-PBE0": 0.027, "r²SCAN": 0.027, "PBEsol": 0.028, "PBEsol on the mesh": 0.028}, "spin_in_its_sphere_in_HSE06": {"s": 0.002, "p": 0.011}, "isotropic_a_MHz": {"PBEsol": -11.9, "PBEsol on the mesh": -18.0}, "axial_b_MHz": {"HSE06": -3.64, "DD-PBE0": -3.84, "r²SCAN": -3.82, "PBEsol": -3.9, "PBEsol on the mesh": -3.74}, "principal_values_in_HSE06_MHz": [-24.2, -13.4, -13.2], "axis_of_b_in_HSE06": "0.64 0.55 0.55"}, {"nucleus": "²⁹Si", "count": 2, "place_Å": "-1.90 -0.85 2.10", "from_the_nearest_atom_with_the_most_spin_Å": 3.95, "neighbours": "3 Si at 2.30 to 2.37 Å and 1 Au at 2.36 Å", "spin_on_each_atom": {"HSE06": 0.061, "DD-PBE0": 0.058, "r²SCAN": 0.057, "PBEsol": 0.053, "PBEsol on the mesh": 0.054}, "spin_in_its_sphere_in_HSE06": {"s": 0.002, "p": 0.018, "d": 0.003}, "isotropic_a_MHz": {"PBEsol": -5.86, "PBEsol on the mesh": -10.4}, "axial_b_MHz": {"HSE06": -6.46, "DD-PBE0": -5.98, "r²SCAN": -6.03, "PBEsol": -5.28, "PBEsol on the mesh": -5.39}, "principal_values_in_HSE06_MHz": [-22.6, -3.95, -2.55], "axis_of_b_in_HSE06": "0.67 0.62 -0.42"}, {"nucleus": "²⁹Si", "count": 2, "place_Å": "-4.68 -3.45 2.02", "from_the_nearest_atom_with_the_most_spin_Å": 7.75, "neighbours": "4 Si at 2.35 to 2.36 Å", "spin_on_each_atom": {"HSE06": 0.02, "DD-PBE0": 0.021, "r²SCAN": 0.021, "PBEsol": 0.02, "PBEsol on the mesh": 0.021}, "spin_in_its_sphere_in_HSE06": {"s": 0.002, "p": 0.007, "d": 0.001}, "isotropic_a_MHz": {"HSE06": -16.8, "DD-PBE0": -16.5, "r²SCAN": -19.0, "PBEsol": -18.8, "PBEsol on the mesh": -18.9}, "axial_b_MHz": {"HSE06": -2.57, "DD-PBE0": -2.53, "r²SCAN": -2.6, "PBEsol": -2.36, "PBEsol on the mesh": -2.26}, "principal_values_in_HSE06_MHz": [-21.9, -14.5, -14.0], "axis_of_b_in_HSE06": "0.63 0.59 -0.50"}], "agreement_between_methods": {"about": "Each is against HSE06. The overlap is 1 − Σ|s − s′|/Σ(|s| + |s′|) over all atoms, and is 1 where their spins are the same. The counts and the mean are over the shells above that have a principal value of 5 MHz or more in HSE06, and the mean is of the changes' sizes, in the principal value whose axis lies nearest to that of HSE06's largest.", "DD-PBE0": {"overlap_of_the_atoms'_spins": 0.96, "shells_with_the_same_sign_of_a": "8 of 8", "same_strongest_shell": true, "mean_change_in_the_largest_principal_value_percent": 10}, "r²SCAN": {"overlap_of_the_atoms'_spins": 0.96, "shells_with_the_same_sign_of_a": "8 of 8", "same_strongest_shell": true, "mean_change_in_the_largest_principal_value_percent": 9}, "PBEsol": {"overlap_of_the_atoms'_spins": 0.88, "shells_with_the_same_sign_of_a": "8 of 8", "same_strongest_shell": true, "mean_change_in_the_largest_principal_value_percent": 24}}, "host_crystal": {"space_group": "Fd-3m", "primitive_cell_Å": ["0.0000 2.7221 -2.7221", "-2.7221 -2.7221 0.0000", "0.0000 2.7221 2.7221"], "supercell_matrix": [[-3, -6, -3], [-3, 0, 3], [-3, 0, -3]], "nearest_image_Å": 16.3}, "run_times": ["a rough start in PBEsol or PBEsol+U, an HSE06 relaxation, and the couplings in HSE06 and then in the three other methods, and in PBEsol on a mesh, in VASP (216 atoms): 5,128 s on 32 vCPUs (AMD EPYC)."]}